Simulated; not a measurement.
{"formula": "YIr2Si2", "space_group": "P4/nmm", "property": "Bader charges", "method": {"name": "r²SCAN, with Bader's analysis of the density", "program": "our DFT code", "known_error": "In our tests on over 100 crystals, our DFT code's and VASP's mean charges of an element differed by 0.01 e in the median, and by about 0.3 e at most, in perchlorates, where our DFT code's match a calculation with all the electrons."}, "notes": ["Sites are numbered by element in the order of the structure's list, and are given only where an element's atoms differ by 0.05 e or more.", "A Bader charge is not an oxidation state: in a salt it's usually smaller, and in an alloy it also counts how the atoms share the space.", "Our own script averages the atoms' charges, and gives any maximum of the density on a bond between two like atoms of a non-metal or metalloid to those atoms.", "Electrons between the atoms, as in an electride, count as an atom's unless the density has a maximum there.", "The values leave out spin–orbit coupling.", "The remaining notes are on the crystal's structure and ground state.", "A real form can lie above another if it is made at high pressure or temperature. DFT can also misrank two forms, as r²SCAN puts rutile above anatase, and hcp Co above bcc."], "caution": "The crystal's structure or ground state is in some doubt; see the notes after the results.", "values": {"mean_charges_e": {"Y": 1.82, "Ir": -2.04, "Si": 1.13}, "charges_of_unlike_sites_e": {"Ir1": -1.53, "Ir2": -2.55}, "mean_basin_volumes_Å3": {"Y": 14.3, "Ir": 23.8, "Si": 10.5}}, "structure": {"origin_choice": 2, "cell": {"a": 4.108, "c": 9.819}, "sites": [["Y", "2c", 0.25, 0.25, 0.2541], ["Ir", "2a", 0.75, 0.25, 0], ["Ir", "2c", 0.25, 0.25, 0.6288], ["Si", "2b", 0.75, 0.25, 0.5], ["Si", "2c", 0.25, 0.25, 0.8696]], "relaxed_in": "r²SCAN", "starting_structure": "a measured one from the Crystallography Open Database"}, "ground_state": {"method": "r²SCAN", "program": "our DFT code", "energy_above_hull_meV_per_atom": 28, "magnetic_order": "none"}, "notes_on_the_results": {"notes": ["The remaining notes are on the crystal's structure and ground state.", "The crystal lies 28 meV per atom above another structure of this formula, one from the Materials Project in space group I4/mmm."]}, "run_times": {"this_property": ["Our DFT code, r²SCAN single point with Bader charges (10 atoms, 576 k-points): 58 s on 4 vCPUs (AMD EPYC)."]}}